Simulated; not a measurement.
{"formula": "MgZn2Al6", "space_group": "C2/m", "property": "relaxed structure and formation energy", "method": {"name": "r²SCAN", "program": "dft", "known_error": "On alloys and other crystals with few anions or none in our tests, it missed measured formation enthalpies by 0.05 eV per atom and volumes by 1.5% on average. Its competing phases and elements may have used any of our builds. Put on one zero, their energies agreed within 0.13 meV per atom in nine of ten, but about one magnetic run in fifty ended in another state."}, "notes": ["A learned potential took the relaxation's first steps, and DFT finished it. No distortion of lower symmetry was looked for, except any that an order of spins or orbitals brings, so the crystal may be unstable against one.", "The hull is built from a list of measured and predicted phases of these elements, in the same method. Most of those were relaxed by a learned potential and then loosely by DFT, which in a few left the potential's cell as it was.", "The states at the Fermi level are averaged over about 0.1 eV.", "A label such as Al1 counts that element's sites, in the structure's order.", "The formation energy is relative to hcp Mg, hcp Zn and fcc Al.", "Our list of phases has no other structure of this formula, so none was compared."], "structure": {"cell": {"a": 12.201, "b": 3.997, "c": 6.339, "beta": 108.76}, "sites": [["Mg", "2a", 0, 0, 0], ["Zn", "4i", 0.4453, 0, 0.6639], ["Al", "4i", 0.1102, 0, 0.6585], ["Al", "4i", 0.2251, 0, 0.3371], ["Al", "4i", 0.3293, 0, 0.9975]], "relaxed_in": "r²SCAN", "before_relaxation": {"source": "a calculated one from the Alexandria database", "space_group": "C2/m", "cell": {"a": 12.09, "b": 4.172, "c": 6.371, "beta": 108.93}, "sites": [["Mg", "2a", 0, 0, 0], ["Zn", "4i", 0.4458, 0, 0.6667], ["Al", "4i", 0.1128, 0, 0.6589], ["Al", "4i", 0.2268, 0, 0.3383], ["Al", "4i", 0.3291, 0, 0.9979]]}}, "values": {"formation_energy_eV_per_atom": 0.032, "energy_above_hull_meV_per_atom": 87, "cohesive_energy_eV_per_atom": 2.88, "band_gap_eV": 0.0, "states_at_fermi_level_per_eV_per_atom": 0.36, "unenhanced_sommerfeld_coefficient_mJ_per_K2_per_mol_of_atoms": 0.85, "density_g_per_cm3": 3.6, "volume_Å3_per_atom": 16.26, "magnetic_order": "none", "dimensions_of_bonding": 3, "is_polar": false, "nearest_neighbours_Å": {"Zn–Al": 2.78, "Al–Al": 2.79, "Mg–Zn": 2.84}, "neighbours": {"Mg": "4 Zn at 2.84 Å and 8 Al (4 at 2.88 and 4 at 2.89 Å) [cuboctahedron]", "Zn": "9 Al at 2.78 to 2.90 Å, 1 Zn at 2.81 Å and 2 Mg at 2.84 Å [cuboctahedron]", "Al1": "4 Zn (2 at 2.78 and 2 at 2.84 Å), 7 Al at 2.79 to 2.87 Å and 1 Mg at 2.89 Å [cuboctahedron]", "Al2": "8 Al (2 at 2.80, 1 at 2.82 and 5 at 2.83 Å), 3 Zn (1 at 2.82 and 2 at 2.88 Å) and 1 Mg at 2.89 Å [cuboctahedron]", "Al3": "8 Al at 2.79 to 2.87 Å, 2 Mg at 2.88 Å and 2 Zn at 2.89 and 2.90 Å [cuboctahedron]"}, "shortest_distances_of_other_pairs_Å": {"Mg–Mg": 4.0}, "lowest_mixture_of_other_formulas": [{"formula": "Al", "share_of_atoms": 0.667}, {"formula": "MgZn2", "space_group": "P6_3/mmc", "share_of_atoms": 0.333, "formation_energy_eV_per_atom": -0.165, "structure_is_from": "the Materials Project"}], "energy_above_that_mixture_meV_per_atom": 87}, "notes_on_the_results": {"notes": ["No moments survive from a start with parallel spins."]}, "run_times": {"relaxation_and_ground_state": ["The learned potential PET-MAD, first guess at the structure, which DFT may not use (9 atoms): 17 s on 4 vCPUs (AMD EPYC).", "r²SCAN single point, 2 runs (9 atoms): 8 s (225 k-points, light settings) and 11 s (72 k-points, spin-polarised) on 4 vCPUs (AMD EPYC).", "r²SCAN single point, 2 runs (9 atoms): 6 s (225 k-points, spin-polarised, light settings) and 7 s (640 k-points) on 16 vCPUs (AMD EPYC).", "r²SCAN relaxation, 2 runs (9 atoms): 10 s (270 k-points, 8 steps) and 15 s (640 k-points, 7 steps) on 16 vCPUs (AMD EPYC).", "r²SCAN single point with band energies (9 atoms, 360 k-points, bands at 463 k-points): 13 s on 16 vCPUs (AMD EPYC).", "Together these used 16 vCPU-minutes."]}}